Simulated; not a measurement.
{"formula": "YFe5Al7", "space_group": "Imm2", "property": "magnetic ground state among collinear orders", "method": {"name": "r²SCAN", "program": "dft", "known_error": "On metals of V to Ni other than oxides and halides in our tests, it told rightly whether a magnet has a net moment or is an antiferromagnet in 82 of 96, made strong magnets' net moments 14% too large on average, and gave moments to 13 of 22 that have no magnetic order. Its competing phases and elements may have used any of our builds. Put on one zero, their energies agreed within 0.13 meV per atom in nine of ten, but about one magnetic run in fifty ended in another state."}, "notes": ["The moments are spins alone, and a site's is that within a sphere whose radius is about 0.4 of its atom's shortest bond.", "A label such as Fe1 counts that element's sites, in the structure's order.", "Moments that are too large can reverse the polarisation's sign, as they do in iron.", "In our tests r²SCAN made most magnetic metals' net moments too large, a few by over half. A weak moment can be several times too large, and even a large one may not be real."], "caution": "Some of these results are doubtful; see the notes after them.", "structure": {"cell": {"a": 4.985, "b": 8.699, "c": 8.701}, "sites": [["Y", "2a", 0, 0, 0], ["Fe", "2b", 0, 0.5, 0.2682], ["Fe", "8e", 0.2501, 0.2498, 0.7553], ["Al", "2a", 0, 0, 0.3453], ["Al", "2a", 0, 0, 0.6646], ["Al", "2b", 0, 0.5, 0.7307], ["Al", "4d", 0, 0.2889, 0.5004], ["Al", "4d", 0, 0.3439, 0.0105]], "relaxed_in": "r²SCAN", "starting_structure": "a calculated one from the Materials Project"}, "values": {"magnetic_order": "ferromagnetic", "kind_of_order_is_decided_in_this_method": true, "net_moment_μB_per_formula_unit": 10.55, "magnetisation_T": 0.65, "site_moments_μB": {"Y": -0.11, "Fe1": 2.69, "Fe2": 2.23, "Al1": -0.04, "Al2": -0.04, "Al3": -0.05, "Al4": -0.06, "Al5": -0.05}, "spin_polarisation_at_fermi_level_percent": -23, "list_of_orders": [{"order": "parallel spins", "energy_meV_per_magnetic_atom": 0}, {"order": "spins opposed in none of the Fe2–Fe2 pairs at 2.49 Å, none of the Fe1–Fe2 pairs at 2.51 Å, 1/4 of the Fe2–Fe2 pairs at 4.35 Å and half of the Fe1–Fe2 pairs at 4.93 Å", "energy_meV_per_magnetic_atom": 12.1}, {"order": "spins opposed in none of the Fe2–Fe2 pairs at 2.49 Å, none of the Fe1–Fe2 pairs at 2.51 Å, half of the Fe2–Fe2 pairs at 4.35 Å and all of the Fe1–Fe2 pairs at 4.93 Å", "energy_meV_per_magnetic_atom": 16.6}, {"order": "spins opposed in all of the Fe2–Fe2 pairs at 2.49 Å, half of the Fe1–Fe2 pairs at 2.51 Å, half of the Fe2–Fe2 pairs at 4.35 Å and half of the Fe1–Fe2 pairs at 4.93 Å", "energy_meV_per_magnetic_atom": 303}]}, "measured": ["Measured on YFe5Al7 (I4/mmm): saturation moment per atom 0.446 μB (iron magnetization per formula unit)."], "ground_state": {"method": "r²SCAN", "program": "dft", "energy_above_hull_meV_per_atom": 0}, "notes_on_the_results": {"notes": ["By their coarse meshes of k-points, the list's energies can be several meV off.", "The polarisation is averaged over about 0.1 eV, and is negative since it favours the minority spin.", "This is the lowest state found from 18 collinear starts. The list's distances and energies, per Fe, are from rougher runs with fewer k-points, on the structure relaxed from parallel spins. With the two compared states relaxed and with the full k-points, the best other state of short period (spins opposed in none of the Fe2–Fe2 pairs at 2.49 Å, none of Fe1–Fe2 at 2.51 Å, half of Fe2–Fe2 at 4.35 Å and all of Fe1–Fe2 at 4.93 Å) lies 14.8 meV per Fe higher. An order that turns over less often, as with two layers up and two down, or unevenly, as with one spin in four, lies closer to parallel spins, at +12.2 meV per Fe with the full k-points, but isn't counted as the best other state. The list leaves out further states, from +26 up."]}}